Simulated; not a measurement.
{"formula": "VNiGe", "space_group": "P6_3/mmc", "property": "magnetic ground state among collinear orders", "method": {"name": "r²SCAN", "program": "dft", "known_error": "On metals of V to Ni other than oxides and halides in our tests, it told rightly whether a magnet has a net moment or is an antiferromagnet in 82 of 96, made strong magnets' net moments 14% too large on average, and gave moments to 13 of 22 that have no magnetic order."}, "notes": ["The moments are spins alone, and a site's is that within a sphere whose radius is about 0.4 of its atom's shortest bond.", "r²SCAN can give a metal moments that are too large, or that the real one lacks, and can choose the wrong order.", "r²SCAN's large moments on V made several metals' volumes over 5% too large in our tests."], "caution": "Some of these results are doubtful; see the notes after them.", "structure": {"cell": {"a": 4.097, "c": 5.304}, "sites": [["V", "2a", 0, 0, 0], ["Ni", "2c", "1/3", "2/3", 0.25], ["Ge", "2d", "1/3", "2/3", 0.75]], "relaxed_in": "r²SCAN", "starting_structure": "a calculated one from the Alexandria database"}, "values": {"magnetic_order": "antiferromagnetic", "kind_of_order_is_decided_in_this_method": true, "net_moment_μB_per_formula_unit": 0.0, "site_moments_μB": {"V": [1.73, -1.73]}, "list_of_orders": [{"order": "the ground state's order (spins opposed in all of the V–V pairs at 2.65 Å and 2/3 at 4.10 Å)", "energy_meV_per_magnetic_atom": -149}, {"order": "spins opposed in all of the V–V pairs at 2.65 Å and none at 4.10 Å", "energy_meV_per_magnetic_atom": -149}, {"order": "spins opposed in half of the V–V pairs at 2.65 Å and none at 4.10 Å", "energy_meV_per_magnetic_atom": -60}, {"order": "spins opposed in half of the V–V pairs at 2.65 Å and 2/3 at 4.10 Å", "energy_meV_per_magnetic_atom": -37}, {"order": "parallel spins", "energy_meV_per_magnetic_atom": 0}]}, "ground_state": {"method": "r²SCAN", "program": "dft", "energy_above_hull_meV_per_atom": 36}, "notes_on_the_results": {"notes": ["By their coarse meshes of k-points, the list's energies can be several meV off.", "The crystal's relaxation began in space group P6_3mc with 6 atoms in the primitive cell, and ended within 0.03 Å of the higher symmetry of space group P6_3/mmc.", "The crystal lies 36 meV per atom above another structure of this formula, one from the Materials Project in space group Pnma.", "Spins are opposed in all of the V–V pairs at 2.65 Å. The spins form alternating (102) layers, 2.1 Å apart.", "This is the lowest state found from 15 collinear starts. The list's distances and energies, per V, are from rougher runs with fewer k-points, on one structure close to the final one. With the two compared states relaxed and with the full k-points, this state lies 151 meV per V below parallel spins. The list leaves out further states, from −7.4 up.", "In its magnetic order, a distortion strains the crystal by up to 0.3%, which is averaged out in the structure that is given."]}}